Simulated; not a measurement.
{"formula": "Ba3LaHf2O9", "space_group": "P-3m1", "property": "band gap", "method": {"name": "HSE06, without phonons or spin–orbit coupling", "program": "dft", "known_error": "In our tests HSE06 and r²SCAN disagreed on which magnets are half-metals, as on Co₂MnSi and Co₂FeSi, and we have no test of one spin's gap against measurement."}, "notes": ["HSE06 exaggerates a metal's splitting of the spins, and can make a half-metal of one that really has no such gap, or no moments.", "The calculation keeps the crystal's symmetry, so it could miss a gap that needs orbitals or charges to order, or atoms to pair.", "The remaining notes are on the crystal's structure and ground state.", "r²SCAN can give a metal moments that are too large, or that the real one lacks, and can choose the wrong order."], "caution": "The crystal's structure or ground state is in some doubt; see the notes after the results.", "structure": {"cell": {"a": 6.093, "c": 7.581}, "sites": [["Ba", "1a", 0, 0, 0], ["Ba", "2d", "1/3", "2/3", 0.3228], ["La", "1b", 0, 0, 0.5], ["Hf", "2d", "1/3", "2/3", 0.8437], ["O", "3e", 0.5, 0, 0], ["O", "6i", 0.1761, 0.8239, 0.6871]], "relaxed_in": "r²SCAN", "starting_structure": "a calculated one from the Alexandria database"}, "values": {"band_gap_eV": 0.0, "gap_of_one_spin_eV": 5.75, "sizes_of_the_largest_moments_within_atomic_spheres_μB": {"O": 0.14}}, "ground_state": {"method": "r²SCAN", "program": "dft", "energy_above_hull_meV_per_atom": 118, "band_gap_eV": 0.0, "band_gap_with_spin_orbit_eV": 0.0, "magnetic_order": "ferromagnetic"}, "notes_on_the_results": {"notes": ["It is a half-metal in HSE06: the majority spin has a gap of 5.75 eV, with the Fermi level about 0.4 eV above the gap's lower edge.", "In r²SCAN it is a half-metal too.", "The remaining notes are on the crystal's structure and ground state.", "The ground state's Fermi level lies about 0.2 eV below a gap of about 4.4 eV, with 1 hole between them for every 15 atoms. The crystal's carriers and moments are those of holes in its anions' p bands. A functional without exact exchange spreads such holes too far, and so can a hybrid on the same symmetric structure. A real crystal would probably trap them, on single anions or in bonds between two, and not be a magnetic metal."]}, "run_times": {"this_property": ["HSE06 single point with band energies (15 atoms, 100 k-points, bands at 8 k-points, spin-polarised): 83 s on 16 vCPUs (AMD EPYC)."]}}